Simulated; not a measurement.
{"formula": "Cs4HgSb2", "space_group": "R-3m", "property": "Bader charges", "method": {"name": "r²SCAN+rVV10, with Bader's analysis of the density", "program": "our DFT code", "known_error": "In our tests on over 100 crystals, our DFT code's and VASP's mean charges of an element differed by 0.01 e in the median, and by about 0.3 e at most, in perchlorates, where our DFT code's match a calculation with all the electrons."}, "notes": ["A Bader charge is not an oxidation state: in a salt it's usually smaller, and in an alloy it also counts how the atoms share the space.", "Our own script averages the atoms' charges, and gives any maximum of the density on a bond between two like atoms of a non-metal or metalloid to those atoms.", "The values leave out spin–orbit coupling.", "The remaining notes are on the crystal's structure and ground state.", "Without spin–orbit coupling, a narrow gap in r²SCAN+rVV10 of a compound of Sb, Te, Hg or Tl can be too wide as well as too narrow."], "structure": {"cell": {"a": 6.451, "c": 31.14}, "sites": [["Cs", "6c", 0, 0, 0.2067], ["Cs", "6c", 0, 0, 0.3749], ["Hg", "3a", 0, 0, 0], ["Sb", "6c", 0, 0, 0.0853]], "relaxed_in": "r²SCAN+rVV10", "starting_structure": "a calculated one from the Open Quantum Materials Database"}, "values": {"mean_charges_e": {"Cs": 0.71, "Hg": -0.5, "Sb": -1.16}, "mean_basin_volumes_Å3": {"Cs": 46.1, "Hg": 41.0, "Sb": 63.6}}, "ground_state": {"method": "r²SCAN+rVV10", "program": "our DFT code", "energy_above_hull_meV_per_atom": 0, "magnetic_order": "none"}, "notes_on_the_results": {"notes": ["The basins leave out 6% of the cell, where the density is under 0.001 electrons per bohr³."]}, "run_times": {"this_property": ["Our DFT code, r²SCAN+rVV10 single point with Bader charges (7 atoms, 108 k-points): 15 s on 4 vCPUs (AMD EPYC)."]}}